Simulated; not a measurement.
{"formula": "ScSe", "space_group": "Fm-3m", "property": "thermal expansion", "method": {"name": "the quasi-harmonic approximation to first order (Grüneisen's relation), by finite displacements in r²SCAN", "program": "The DFT code for the forces and stresses, with our own scripts for the phonons and their sums", "known_error": "In our test of r²SCAN on 24 metals, mostly elements, which left out unsettled results, the mean coefficient near 300 K was typically 10% from the measured one, and nine in ten were within 27%."}, "notes": ["Wavevectors q are in the reciprocal axes of the conventional cell.", "The remaining notes are on the crystal's structure and ground state.", "A real form can lie above another if it is made at high pressure or temperature. DFT can also misrank two forms, as r²SCAN puts rutile above anatase, and hcp Co above bcc."], "caution": "Some of these results are doubtful; see the notes after them.", "values": {"mean_linear_expansion_at_300_K_1e-6_per_K": null}, "structure": {"cell": {"a": 5.46}, "sites": [["Sc", "4a", 0, 0, 0], ["Se", "4b", 0.5, 0.5, 0.5]], "relaxed_in": "r²SCAN", "starting_structure": "a measured one from the Crystallography Open Database"}, "ground_state": {"method": "r²SCAN", "program": "dft", "energy_above_hull_meV_per_atom": 33, "magnetic_order": "none"}, "notes_on_the_results": {"notes": ["The expansion isn't settled, since its modes vary too much over the zone: a set of wavevectors and a finer one give mean linear coefficients of 14.6 and 18.8 × 10⁻⁶/K. Also, at the wavevectors that were sampled some modes change so steeply with strain that by 300 K the terms which this first-order theory leaves out are large. The mode most at fault lies at 14 cm⁻¹, with 100% of its kinetic energy on Sc, and has a Grüneisen parameter of 217.2. Taken at face value it gives a mean linear coefficient of 18.8 × 10⁻⁶/K. The numbers that follow may be far off, and aren't counted as results. The phonons are frozen waves at 12 special wavevectors, in supercells of up to 12 atoms, with the crystal pulled and pushed by up to 0.8%. As a check, a set that samples the zone more coarsely (5 special wavevectors, in supercells of up to 8 atoms) gives a mean coefficient of 14.6 × 10⁻⁶/K and a mean Grüneisen parameter of 1.92, both at 300 K. Both sets were chosen by the learned potentials PET-OMAD and PET-MAD, which give 12.4 and 12.1 × 10⁻⁶/K for the mean coefficient at 300 K, on structures that the potentials relaxed and DFT didn't.", "At 300 K the mean linear coefficient is 18.8 × 10⁻⁶/K. The mean coefficient is 17.7 at 200 K, 19.2 at 400 K, 19.4 at 500 K and 19.7 at 700 K. By 1000 K its mean length has changed by over 1.7%, beyond which this first-order theory isn't trusted. At face value, and if the crystal stays solid, it gives 20.0 at 1000 K, 20.3 at 1300 K and an average of 19.6 from 300 to 1000 K, which isn't counted as a result. The modes and the stiffness are kept as at 0 K, so above 300 K a real crystal's coefficient usually rises further than these do. At 100 K these wavevectors give 13.9, which may be far off, since they stand poorly for the lowest modes.", "At 300 K the coefficient is the mean Grüneisen parameter, 2.46, times the heat capacity, 1.96 J/(K cm³), over three times the bulk modulus, 85.6 GPa by Reuss's bound, all at the volume that zero-point motion gives at 0 K. The first two multiply to the thermal pressure coefficient, by which the pressure rises at fixed volume: 4.81 MPa/K. The full quasi-harmonic approximation, which lets the crystal soften as it swells, runs away by 300 K. Here the full approximation takes each frequency as a straight line in the strain. In our test on seven cubic crystals, a fifth to a third of its rise over the first-order value came from that simplification.", "The lowest third of the modes, at 82 cm⁻¹ on average and with 51% of their kinetic energy on Se, have a Grüneisen parameter of 2.98, and add 7.7 × 10⁻⁶/K to the mean coefficient. For the middle third (157 cm⁻¹, 52% on Se) those are 2.19 and 5.5, and for the highest (220 cm⁻¹, 53% on Sc) 2.23 and 5.3. In the coarser set of wavevectors the parameters differ from these by up to 1.77, and the frequencies by up to 5%. The electrons add 0.2 × 10⁻⁶/K to the mean coefficient. No mode at these wavevectors has a negative Grüneisen parameter.", "Zero-point motion changes the static crystal's volume by +0.55%, and warming to 300 K by a further +1.28%, which makes 20.72 Å³ per atom. That takes the bulk modulus from the static crystal's 87.3 GPa to 81.6. The heat capacity at 300 K is 24.1 J/(K·mol of atoms) at constant volume, and 25.1 at constant pressure. Of each, 0.4 is the electrons'.", "The calculated modes' frequencies follow, in cm⁻¹ at the volume of 0 K, with each one's Grüneisen parameter under an even pressure in brackets. At q = (1/6, 1/6, 1/6), which stands for 3.7% of the zone: 2 × 63 (1.93), 84 (1.48), 2 × 226 (2.09), 230 (2.10). At L, which stands for 1.9% of the zone: 19 (157), 2 × 160 (2.41), 2 × 162 (1.76), 188 (1.53). At q = (1/3, 0, 0), which stands for 3.7% of the zone: 2 × 46 (0.22), 119 (2.26), 200 (2.03), 2 × 235 (2.14). At q = (1/2, 1/6, 1/6), which stands for 11.1% of the zone: 83 (1.14), 91 (1.15), 151 (2.71), 173 (1.71), 227 (2.19), 228 (2.16). At q = (2/3, 1/3, 1/3), which stands for 14.8% of the zone: 68 (5.05), 119 (1.86), 131 (1.97), 188 (2.23), 201 (2.16), 203 (2.06). At q = (1/2, 1/2, 1/6), which stands for 11.1% of the zone: 92 (1.28), 121 (3.53), 155 (2.55), 163 (1.78), 181 (1.61), 224 (2.27). At q = (1/3, 1/3, 0), which stands for 7.4% of the zone: 62 (0.12), 112 (2.24), 131 (1.95), 198 (2.05), 199 (2.05), 236 (2.17). At q = (5/6, 1/6, 1/6), which stands for 11.1% of the zone: 73 (1.38), 89 (1.05), 95 (1.10), 221 (2.37), 222 (2.26), 223 (2.29). At X, which stands for 1.9% of the zone: 68 (0.35), 2 × 74 (0.27), 229 (2.42), 2 × 229 (2.31). At q = (2/3, 1/3, 0), which stands for 14.8% of the zone: 80 (0.11), 85 (3.30), 125 (2.04), 192 (2.21), 201 (2.12), 232 (2.30). At q = (5/6, 1/2, 1/6), which stands for 11.1% of the zone: 82 (1.50), 94 (1.01), 125 (3.29), 170 (1.68), 220 (2.36), 221 (2.33). At q = (1, 1/3, 0), which stands for 7.4% of the zone: 75 (0.05), 80 (0.20), 107 (2.56), 195 (2.17), 228 (2.43), 231 (2.36).", "In DFT the crystal has no imaginary mode at the wavevectors that were calculated for these numbers, near the volume that zero-point motion gives it. The electrons are smeared by 0.25 eV, which can hide an instability that comes from states near the Fermi level. The crystal is stable throughout the zone in the learned potentials PET-OMAD and PET-MAD, on structures that the potentials relaxed and DFT didn't. But in the learned potential PET-OMat, which relaxes the structure in place of DFT, the crystal has an imaginary mode of 78i cm⁻¹ at rest or under a slight strain. None of the distortions that DFT tried, which a separate search in learned potentials chose and which were frozen in with nothing relaxed, lowers its energy by as much as 0.3 meV per atom. If it has a very soft mode after all, so few wavevectors miss what that adds. Left out are defects, melting and other changes of phase, and any anharmonicity beyond the modes' shift with strain.", "A separate calculation of its harmonic spectrum, by frozen waves, found no imaginary mode at its own wavevectors.", "The remaining notes are on the crystal's structure and ground state.", "The crystal lies 33 meV per atom above another structure of this formula, one built by analogy with a form of ScTe, in space group P6_3/mmc."]}, "run_times": {"this_property": ["The learned potential PET-OMAD, relaxation, and quasi-harmonic phonons in supercells (2-atom unit cell): 48 s on 4 vCPUs (AMD EPYC).", "The learned potential PET-MAD, relaxation, and quasi-harmonic phonons in supercells (2-atom unit cell): 59 s on 4 vCPUs (AMD EPYC).", "The learned potential PET-OMat, relaxation, and quasi-harmonic phonons in supercells (2-atom unit cell): 47 s on 4 vCPUs (AMD EPYC).", "The learned potential PET-MAD, search for soft phonons and shears in small supercells, with nothing relaxed (2-atom unit cell, 11 irreducible q-points): 35 s on 4 vCPUs (AMD EPYC).", "The learned potential PET-OMat, search for soft phonons and shears in small supercells, with nothing relaxed (2-atom unit cell, 11 irreducible q-points): 30 s on 4 vCPUs (AMD EPYC).", "r²SCAN single point, 32 runs: from 7 s (2 atoms, 5,488 k-points) to 39 s (8 atoms, 180 k-points) on 4 vCPUs (AMD EPYC), summing to 11 min.", "r²SCAN single point, 32 runs (12 atoms): from 13 s (112 k-points) to 23 s (135 k-points, 533 eV cutoff) on 16 vCPUs (AMD EPYC), summing to 8.9 min.", "Together these used 3.4 vCPU-hours."]}}